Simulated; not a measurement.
{"formula": "Nb9O21(PO4)", "space_group": "I-4", "property": "Pockels effect", "method": {"name": "r²SCAN perturbation theory for χ⁽²⁾, the Raman tensors, the Born charges and the vibrations at Γ, in a clamped cell at 0 K and at low optical frequency", "program": "The DFT code, with our own scripts for combining those by Veithen, Gonze and Ghosez's formula", "known_error": "In our tests of χ⁽²⁾, from which the electrons' part follows, on 17 crystals with gaps over 1.5 eV in r²SCAN, a main entry was typically 15% from the one measured with infrared light and at worst 3 times it, in NaNO₂, and small entries were far rougher."}, "notes": ["The electrons' response keeps r²SCAN's own gap, which is about 2.7 eV on its k-mesh, though a mesh can miss the band edges. The electrons' part of r doesn't rest on the vibrations, and is given for its own best directions.", "The remaining notes are on the crystal's structure and ground state.", "The gap in r²SCAN is typically 20 to 30% too narrow, by our tests."], "structure": {"cell": {"a": 15.671, "c": 3.823}, "sites": [["Nb", "2a", 0, 0, 0], ["Nb", "8g", 0.1093, 0.2181, -0.0068], ["Nb", "8g", 0.1131, 0.6709, -0.0036], ["P", "2c", 0, 0.5, 0.25], ["O", "2b", 0, 0, 0.5], ["O", "8g", 0.0106, 0.7198, -0.0097], ["O", "8g", 0.0508, 0.4352, 0.469], ["O", "8g", 0.053, 0.116, -0.0023], ["O", "8g", 0.1128, 0.252, 0.4912], ["O", "8g", 0.1554, 0.3553, -0.0095], ["O", "8g", 0.1753, 0.7799, 0.0175]], "relaxed_in": "r²SCAN", "starting_structure": "a measured one from the Crystallography Open Database"}, "values": {"largest_r_pm_per_V": null, "largest_n3r_pm_per_V": null, "largest_n3r_over_the_permittivity_along_the_field_pm_per_V": null, "largest_electrons_part_pm_per_V": 0.16, "refractive_indices_for_light_polarised": {"across c": 2.223, "along c": 2.252}}, "ground_state": {"method": "r²SCAN", "program": "dft", "energy_above_hull_meV_per_atom": 0, "magnetic_order": "none"}, "notes_on_the_results": {"notes": ["No r is given. A vibration at Γ is imaginary, at 150i cm⁻¹, so in r²SCAN the crystal would distort, unless zero-point motion or heat holds it. The ions' response is given only at a minimum. That vibration's kinetic energy is 76% Nb and 24% O. Moving the atoms along the vibration at 150i cm⁻¹ would lower the space group to C2."]}, "run_times": {"this_property": ["r²SCAN DFPT Raman tensors and χ⁽²⁾ with their ground state (35 atoms, 24 k-points, 81-point k-mesh for the density and further k-points of its own for the field's response): 7.7 min on 16 vCPUs (Intel Xeon).", "r²SCAN DFPT Γ-point phonons, permittivity and Born charges with their ground state (35 atoms, 40 k-points, further k-points of its own for the field's response): 3.6 min on 16 vCPUs (AMD EPYC).", "Together these used 3.0 vCPU-hours."]}}